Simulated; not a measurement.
{"formula": "Ba2Mg5In5", "space_group": "Pmmm", "property": "plasma frequency and Fermi velocity", "method": {"name": "r²SCAN", "program": "The DFT code and BoltzTraP2 26.3.1", "known_error": "In our tests on 28 metals, its plasma frequencies missed the measured ones by 13% in the median and were mostly too high, most of all in the magnets Fe and FeSn, at 1.7 and 2.6 times the measured."}, "notes": ["BoltzTraP2 interpolated the bands from 1890 irreducible k-points. The sums over the Fermi surface are at 300 K, without spin–orbit coupling. The plasma frequency is Drude's, unscreened. All electrons are taken to have one mean free path λ, which isn't calculated. Correlations that make electrons heavier are left out."], "structure": {"cell": {"a": 4.781, "b": 6.379, "c": 11.262}, "sites": [["Ba", "1a", 0, 0, 0], ["Ba", "1g", 0, 0.5, 0.5], ["Mg", "1d", 0.5, 0, 0.5], ["Mg", "4v", 0.5, 0.2483, 0.2488], ["In", "1f", 0.5, 0.5, 0], ["In", "2q", 0, 0, 0.331], ["In", "2r", 0, 0.5, 0.1764]], "relaxed_in": "r²SCAN", "starting_structure": "a calculated one from the Alexandria database"}, "values": {"plasma_frequency_eV": 4.25, "rms_fermi_velocity_1e5_m_per_s": 6.85, "resistivity_times_mean_free_path_1e-16_ohm_m2": 19.8, "lowest_plasma_frequency_eV": 3.92, "highest_plasma_frequency_eV": 4.81, "resistivity_times_mean_free_path_along_best_axis_1e-16_ohm_m2": 16.5, "resistivity_times_mean_free_path_along_worst_axis_1e-16_ohm_m2": 21.9}, "ground_state": {"method": "r²SCAN", "program": "dft", "energy_above_hull_meV_per_atom": 91, "magnetic_order": "none"}, "notes_on_the_results": {"notes": ["The plasma frequency is 4.81 eV along a, 3.95 along c and 3.92 along b, with a root mean square of 4.25. On their own k-mesh, these sums have 0.42 states per eV and atom at the Fermi level.", "The resistivity times λ is 16.5 × 10⁻¹⁶ Ω m² along a, 21.9 along b and 21.9 along c, with a harmonic mean of 19.8."]}, "run_times": {"this_property": ["r²SCAN single point with band energies, 9 runs (12 atoms, 126 k-points): from 7 s (bands at 48 k-points) to 1.8 min (bands at 1,890 k-points) on 16 vCPUs, summing to 4.6 min.", "BoltzTraP2, band interpolation and Boltzmann transport, 5 runs (12 atoms): from 5 s (7 bands, 48 irreducible k-points) to 33 s (8 bands, 1,890 irreducible k-points) on 4 vCPUs (AMD EPYC), summing to 61 s.", "Together these used 78 vCPU-minutes."]}}